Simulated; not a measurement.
{"formula": "Tm2SiO5", "space_group": "P2_1/c", "property": "relaxed structure and formation energy", "method": {"name": "r²SCAN", "program": "our DFT code", "known_error": "On compounds of trivalent lanthanides with 4f in the core in our tests, it missed measured volumes by 1.5% and five formation enthalpies by 0.1 eV per atom on average. Its competing phases and elements may have used any of our builds. Put on one zero, their energies agreed within 0.13 meV per atom in nine of ten, but about one magnetic run in fifty ended in another state."}, "notes": ["The hull is built from a list of measured and predicted phases of these elements, in the same method. Most of those were relaxed by a learned potential and then loosely by DFT, which in a few left the potential's cell as it was.", "A label such as Tm1 counts that element's sites, in the structure's order.", "A real form can lie above another if it is made at high pressure or temperature. DFT can also misrank two forms, as r²SCAN puts rutile above anatase, and hcp Co above bcc.", "Tm is calculated as trivalent, with its 4f electrons held in the core, so their moment and levels are left out. Its PAW file is pslibrary's, regenerated with an added f projector that was set by agreement with VASP.", "Holding 4f in the core leaves false steps in formation energy from one lanthanide to the next. In our tests against measurement, and relative to La₂O₃, the sesquioxides in plain r²SCAN are bound too weakly by 0.4 eV for each Pr, 0.25 for Nd and 0.1 for Sm, and too strongly by up to 0.1 for Tb to Er and 0.2 for Tm. Gd's and Lu's, with 4f in the valence, are 0.15 and 0.2 too weak on that scale. The steps are smaller in alloys. The energy above the hull mostly cancels these steps. A frozen 4f shell overstates the lanthanides' contraction. In our r²SCAN tests against measured cells, insulators' volumes were typically 2% too large with Pr or Nd and 1 to 2% too small with Dy to Tm, against 0.5% too large with Y, La or Lu. Tm's empty 4f level may really lie below the conduction band, and narrow the gap.", "The gap in r²SCAN is usually too narrow, unless a real 4f level lies inside it."], "structure": {"cell": {"a": 9.001, "b": 6.679, "c": 6.599, "beta": 103.45}, "sites": [["Tm", "4e", 0.031, 0.1211, 0.2315], ["Tm", "4e", 0.3623, 0.1404, 0.0296], ["Si", "4e", 0.2985, 0.5937, 0.0128], ["O", "4e", 0.1104, 0.1201, 0.931], ["O", "4e", 0.1141, 0.6416, 0.9837], ["O", "4e", 0.2888, 0.0654, 0.3176], ["O", "4e", 0.3644, 0.0597, 0.7028], ["O", "4e", 0.3975, 0.7076, 0.5106]], "relaxed_in": "r²SCAN", "before_relaxation": {"source": "a measured one from the Crystallography Open Database", "space_group": "P2_1/c", "cell": {"a": 9.002, "b": 6.787, "c": 6.627, "beta": 105.44}, "sites": [["Tm", "4e", 0.0266, 0.1255, 0.2322], ["Tm", "4e", 0.3726, 0.1377, 0.0537], ["Si", "4e", 0.3005, 0.5893, 0.0244], ["O", "4e", 0.1101, 0.1184, 0.9351], ["O", "4e", 0.1155, 0.6374, 0.9911], ["O", "4e", 0.2894, 0.0719, 0.3318], ["O", "4e", 0.3732, 0.0502, 0.7194], ["O", "4e", 0.3964, 0.714, 0.5146]]}}, "values": {"formation_energy_eV_per_atom": -3.713, "energy_above_hull_meV_per_atom": 16, "band_gap_eV": 5.46, "gap_is_direct": false, "least_direct_gap_eV": 5.72, "density_g_per_cm3": 7.68, "volume_Å3_per_atom": 12.06, "magnetic_order_without_4f_moments": "none", "dimensions_of_bonding": 3, "is_polar": false, "nearest_neighbours_Å": {"Si–O": 1.6, "Tm–O": 2.18}, "neighbours": {"Tm1": "7 O at 2.18 to 2.53 Å", "Tm2": "8 O (7 at 2.21 to 2.41 and 1 at 2.99 Å) [1 more O at 3.44 Å]", "Si": "4 O (1 at 1.60, 1 at 1.62 and 2 at 1.66 Å) [SiO₄ tetrahedron, angles 98 to 117°]", "O1": "4 Tm at 2.18 to 2.26 Å", "O2 and O3": "1 Si at 1.66 Å and 3 Tm at 2.21 to 2.53 Å", "O4": "1 Si at 1.62 Å and 3 Tm (1 at 2.23, 1 at 2.30 and 1 at 2.99 Å)", "O5": "1 Si at 1.60 Å and 2 Tm at 2.28 and 2.35 Å"}, "shortest_distances_of_other_pairs_Å": {"Tm–Si": 3.04, "Tm–Tm": 3.2, "Si–Si": 3.88}, "lowest_mixture_of_other_formulas": [{"formula": "Tm2Si2O7", "space_group": "C2/m", "share_of_atoms": 0.688, "formation_energy_eV_per_atom": -3.562, "structure_is_from": "the Materials Project"}, {"formula": "Tm2O3", "space_group": "Ia-3", "share_of_atoms": 0.312, "formation_energy_eV_per_atom": -4.015, "structure_is_from": "the Materials Project"}], "energy_above_that_mixture_meV_per_atom": -9}, "measured": ["Measured at an unlisted temperature: a = 9.002 Å, b = 6.787 Å, c = 6.627 Å and β = 105.44° (Müller-Bunz and Schleid, Zeitschrift für anorganische und allgemeine Chemie 625, 613, 1999; COD 1521637). The relaxed volume is 1.1% smaller. In the measured cell, the relaxed fractional coordinates put every atom within 0.17 Å of its measured place.", "Measured: volume 12.20 Å³/atom (diffraction)."], "notes_on_the_results": {"notes": ["DFT reaches this structure both by itself and after a learned potential has taken the relaxation's first steps. No distortion of lower symmetry was looked for, except any that an order of spins or orbitals brings, so the crystal may be unstable against one.", "Through its 7 O, Tm1 shares edges with 8 Tm and 1 Si, and corners with 1 Tm and 2 Si. Through its 8 O, Tm2 shares a face with 1 Tm, edges with 4 Tm and 1 Si, and corners with 3 Tm and 5 Si. Through its 4 O, Si shares edges with 2 Tm, and corners with 7 Tm.", "The formation energy is relative to hcp Tm (taken without spin, though weak 5d moments would lower that metal by about 25 meV per atom in r²SCAN with 4f frozen), diamond Si and O₂ molecules.", "The crystal lies 16 meV per atom above another structure of this formula, one built by analogy with a form of Er₂SiO₅, in space group C2/c. That structure has a formation energy of −3.729 eV per atom and 12.8 Å³ per atom, and is listed with 32 atoms in its primitive cell. On its own mesh of k-points, that structure's gap is 5.4 eV in r²SCAN.", "The relaxed crystal is itself among the listed phases, one from the Materials Project, and the Materials Project or the COD lists a sample in its space group.", "No moments survive from a start with parallel spins.", "The band gap is indirect, from the zone-boundary point k = (0, 0.5, 0) to Γ. The least direct gap lies at Γ. Here k is in the reciprocal axes of the conventional cell."]}, "run_times": {"relaxation_and_ground_state": ["The learned potential PET-OMat, first guess at the structure, which DFT may not use (32 atoms): 12 s on 4 vCPUs (Intel Xeon).", "Our DFT code, r²SCAN single point, 3 runs (32 atoms): from 9 s (24 k-points, spin-polarised) to 16 s (96 k-points) on 16 vCPUs (AMD EPYC), summing to 37 s.", "Our DFT code, r²SCAN relaxation, 2 runs (32 atoms, 7 steps): 18 s (18 k-points) and 19 s (24 k-points) on 16 vCPUs (AMD EPYC).", "Our DFT code, r²SCAN single point with band energies, 3 runs (32 atoms, 24 k-points): from 10 s (bands at 10 k-points) to 17 s (bands at 84 k-points) on 16 vCPUs (AMD EPYC), summing to 38 s.", "Together these used 31 vCPU-minutes."]}}